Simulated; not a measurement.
{"formula": "GeSb2Te4", "space_group": "R-3m", "property": "point defect", "of": {"defect": "Sb vacancy"}, "method": {"name": "r²SCAN+rVV10 supercell at one k-point, searched from several starting structures in PBEsol, corrected for its size, and set against HSE06's band edges, with the energies of the states that are stable or nearly so from a larger supercell of 112 atoms", "program": "VASP 6.6.1, with our DFT code for the band edges and the permittivity, and pydefect 0.10.1 for the correction", "known_error": "This sort of defect wasn't checked systematically, but donors' levels deeper than 0.1 eV were 0.4 eV from measured ones on average, and anion vacancies' 0.6 eV; formation energies were 0.5 eV off for Schottky and Frenkel pairs, nearly all in halides, and a like calculation of neutral oxygen vacancies was 0.8 eV off; those tests had no larger supercell."}, "notes": ["At a charge of −1 or above, the vacancy's holes can bond the anions around it in many ways. So further starting structures brought those anions together, or moved one towards the empty site. The most promising new structures, if any, were also relaxed in r²SCAN+rVV10, and count where it finds them clearly lower. A still lower one isn't ruled out.", "The remaining notes are on the crystal's structure and ground state.", "Without spin–orbit coupling, a narrow gap in r²SCAN+rVV10 of a compound of Sb, Te, Hg or Tl can be too wide as well as too narrow.", "With spin–orbit coupling a gap in r²SCAN+rVV10 is usually too narrow, so it needn't be nearer the real one than the gap without."], "caution": "Some of these results are doubtful; see the notes after them.", "values": {"host_band_gap_eV": 0.53, "stable_charges": [0, -1, -2, -3], "transition_levels": [{"charges": "0/-1", "above_valence_band_eV": 0.0, "below_conduction_band_eV": 0.52, "kind": "shallow acceptor"}, {"charges": "-1/-2", "above_valence_band_eV": 0.0, "below_conduction_band_eV": 0.52, "kind": "shallow acceptor"}, {"charges": "-2/-3", "above_valence_band_eV": 0.01, "below_conduction_band_eV": 0.52, "kind": "shallow acceptor"}], "formation_energy_with_fermi_level_at_valence_band_top_eV": {"0": 0.66, "-1": 0.66, "-2": 0.67, "-3": 0.68}, "formation_energy_with_fermi_level_in_mid_gap_eV": -0.11, "growth_for_these_energies": {"favours_the_defect": "most", "chemical_potentials_from_elements_at_0_K_eV": {"Sb": -0.11}, "in_equilibrium_with": ["the phases into which the crystal would decompose, in its place", "elemental Ge", "solid GeSbTe₃ (structure by analogy)", "solid GeSb₆Te₁₀ (structure by analogy)"]}}, "structure": {"cell": {"a": 4.26, "c": 41.382}, "sites": [["Ge", "3a", 0, 0, 0], ["Sb", "6c", 0, 0, 0.4224], ["Te", "6c", 0, 0, 0.1302], ["Te", "6c", 0, 0, 0.2928]], "relaxed_in": "r²SCAN+rVV10", "starting_structure": "a calculated one from the Alexandria database"}, "ground_state": {"method": "r²SCAN+rVV10", "program": "our DFT code", "energy_above_hull_meV_per_atom": 8, "magnetic_order": "none"}, "notes_on_the_results": {"notes": ["Charges from +1 to −3 were calculated, in a supercell of 49 atoms whose images lie 11.3 Å apart. There, at one mean-value k-point, away from Γ, VASP relaxed 23 defect structures with PBEsol, and then, with r²SCAN+rVV10, the best at each charge that the defect held. A relaxation stops, often at its first step in the second functional, once it is predicted to gain under 4 meV more in the first or 8 meV in the second, and that gain is counted. One that runs out of steps may have up to 50 meV left. The size correction (after Kumagai and Oba) uses a static permittivity taken as 42 to over 200 by axis. In our DFT code's perturbation theory with r²SCAN a polar vibration is too near zero in frequency to fix the permittivity, and that vibration is taken as real and very soft. That functional gives this crystal a direct gap of only 0.37 eV, so the permittivity is a rough one, from a coarse k-mesh that avoids the points of high symmetry.", "Aligned by the mean electrostatic potential, HSE06's valence-band top lies 0.11 eV below r²SCAN+rVV10's, and its conduction-band bottom 0.09 eV above r²SCAN+rVV10's, whose gap is 0.33 eV with the supercell's settings. Spin–orbit coupling is left out, and may narrow that gap by up to a few tenths of an eV. Unless it is said below, a deep level stays put while those edges move, so its depth changes by that edge's shift.", "With r²SCAN+rVV10, VASP also relaxed the states that are stable or nearly so in a larger supercell, of 112 atoms whose images lie 16.9 Å apart, and corrected them likewise. That changed their energies by +0.28 eV at −3. The results include those changes, while the structures and any other state's energy are the first cell's. Counting from the valence-band top, the first cell alone gave (0/−1) shallow, under 0.01 eV from the valence-band top by a hydrogen-like model; (−1/−2) shallow, under 0.01 eV from the valence-band top by a hydrogen-like model; (−2/−3) shallow, under 0.01 eV from the valence-band top by a hydrogen-like model. A still larger cell might move the formation energy by up to as much again, either way.", "The level (0/−1) is shallow: no deeper state of its hole was found by a search that began in PBEsol, and a hydrogen-like model with a calculated band mass of 0.12 free-electron masses binds it by under 0.01 eV. The level (−1/−2) is shallow: no deeper state of its hole was found by a search that began in PBEsol, and a hydrogen-like model with a calculated band mass of 0.12 free-electron masses binds it by under 0.01 eV. The level (−2/−3) is shallow: no deeper state of its hole was found by a search that began in PBEsol, and a hydrogen-like model with a calculated band mass of 0.12 free-electron masses binds it by under 0.01 eV.", "At a charge of −3, its 6 nearest Te (at first 2.99 to 3.17 Å away) move about 0.05 Å inwards.", "These energies put the crystal 8 meV per atom above its competing phases of other formulas, which is within the functional's error, so it is taken as level with them, which narrows the chemical potentials' range or fixes them.", "With the Fermi level at the valence-band top, the formation energy is 1.50 eV at a charge of +1. By these runs that charge is never stable, and in a larger cell the defect may not keep it.", "With the Fermi level less than 0.30 eV below the conduction-band bottom its energy is below zero, so it would form until it had pushed the Fermi level back."]}, "run_times": {"this_property": ["Our DFT code, r²SCAN single point, 2 runs (7 atoms): 3 s (49 k-points) and 5 s (196 k-points) on 4 vCPUs (AMD EPYC).", "Our DFT code, r²SCAN single point with band energies, 4 runs (7 atoms): from 4 s (100 k-points, bands at 4 k-points) to 9 s (121 k-points, bands at 89 k-points) on 4 vCPUs (AMD EPYC), summing to 25 s.", "Our DFT code, HSE06 single point with band energies (7 atoms, 100 k-points, bands at 9 k-points): 2.1 min on 16 vCPUs (AMD EPYC).", "Our DFT code, r²SCAN DFPT permittivity and Born charges with their ground state (7 atoms, 49 k-points): 3.5 min on 4 vCPUs (AMD EPYC).", "Our DFT code, r²SCAN DFPT Γ-point phonons with their ground state (7 atoms, 49 k-points): 3.6 min on 16 vCPUs (AMD EPYC).", "pydefect, finite-size charge corrections, 27 runs: 2 to 4 s each on 4 vCPUs, summing to 76 s.", "Its runs, timed or not, include those on the perfect crystal, and any on an element, but not those behind its hull of competing phases."]}}